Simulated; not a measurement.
{"formula": "Bi3TiSbO9", "space_group": "P2_1", "property": "dielectric response", "method": {"name": "r²SCAN perturbation theory, at 0 K", "program": "dft", "known_error": "In our tests of r²SCAN on salts of Pb or Bi, without spin–orbit coupling, the static permittivity was typically 17% from the measured one and up to 68% (12 crystals), and no electronic permittivity under 10 was compared with a measurement."}, "notes": ["r²SCAN can greatly overstate the polar distortion of a salt of Pb or Bi, and the frequencies and the static permittivity may then be well off.", "The indices and the reflectance, at normal incidence, hold well below the gap and above the vibrations, and the polarisability is by Clausius and Mossotti's relation. A single permittivity is a mean over directions, and the single index and the reflectance follow from the mean electronic permittivity. The principal indices are listed lowest first, and the birefringence is their spread.", "Tensors have x along a and y in the plane of a and b, and a Born tensor is that of the atom at its site's listed position, with a row for each direction of the field. An element's sites are numbered in the structure's order.", "The listed frequencies are harmonic, at Γ and transverse, with each degenerate set given once. Stability away from Γ wasn't calculated.", "The static permittivity is for a cell that keeps its shape, so it leaves out any part from a piezoelectric strain.", "The remaining notes are on the crystal's structure and ground state.", "With spin–orbit coupling a gap in r²SCAN is usually too narrow, so it needn't be nearer the real one than the gap without."], "structure": {"cell": {"a": 5.4, "b": 5.434, "c": 12.973, "beta": 101.4}, "sites": [["Bi", "2a", 0.0239, 0, 0.1008], ["Bi", "2a", 0.2469, 0.9896, 0.492], ["Bi", "2a", 0.4333, 0.008, 0.8992], ["Ti", "2a", 0.1602, 0.4402, 0.3179], ["Sb", "2a", 0.333, 0.4313, 0.6692], ["O", "2a", 0.0296, 0.2045, 0.632], ["O", "2a", 0.0315, 0.4368, 0.1838], ["O", "2a", 0.0887, 0.7047, 0.6287], ["O", "2a", 0.2401, 0.2324, 0.9987], ["O", "2a", 0.2579, 0.7311, 0.9997], ["O", "2a", 0.3252, 0.4037, 0.5105], ["O", "2a", 0.349, 0.4328, 0.8182], ["O", "2a", 0.3604, 0.1274, 0.333], ["O", "2a", 0.4618, 0.6231, 0.3266]], "relaxed_in": "r²SCAN", "starting_structure": "a guess, made by putting other elements into another crystal's structure, and relaxing or resizing it with learned potentials"}, "values": {"static_permittivity": 50.6, "electronic_permittivity": 5.59, "ionic_permittivity": 45.0, "refractive_index": 2.36, "principal_refractive_indices": [2.324, 2.369, 2.396], "birefringence": 0.072, "reflectance_below_the_gap": 0.164, "electronic_polarisability_Å3_per_formula_unit": 26.9, "static_permittivity_tensor": [[63.1, 0, 5.4], [0, 53.2, 0], [5.4, 0, 35.3]], "electronic_permittivity_tensor": [[5.74, 0, 0.04], [0, 5.61, 0], [0.04, 0, 5.41]], "born_charges_e": [{"site": "Bi1", "mean": 4.58, "tensor": [[4.9, 0.21, -0.53], [0.36, 4.7, 0.02], [-0.72, 0.38, 4.13]]}, {"site": "Bi2", "mean": 4.91, "tensor": [[5.12, 0.51, 0.14], [0.16, 4.9, -0.1], [0.01, 0.16, 4.7]]}, {"site": "Bi3", "mean": 4.6, "tensor": [[4.75, 0.09, 0.48], [0.19, 4.89, -0.22], [0.77, -0.39, 4.15]]}, {"site": "Ti", "mean": 5.13, "tensor": [[5.21, -0.2, 0.46], [0.23, 5.16, 0.12], [0.22, 0.17, 5.01]]}, {"site": "Sb", "mean": 5.41, "tensor": [[5.77, -0.45, -0.22], [0.15, 5.25, 0.11], [-0.03, -0.22, 5.21]]}, {"site": "O1", "mean": -2.83, "tensor": [[-3.01, -0.69, 0.33], [-0.64, -3.26, 0.65], [0.29, 0.56, -2.21]]}, {"site": "O2", "mean": -2.7, "tensor": [[-1.98, 0.13, -1.08], [0.16, -1.88, -0.27], [-1.1, -0.38, -4.24]]}, {"site": "O3", "mean": -2.75, "tensor": [[-3.11, 0.48, -0.09], [0.5, -3.01, 0.01], [0.08, 0.04, -2.12]]}, {"site": "O4", "mean": -2.81, "tensor": [[-2.97, -0.14, 0.35], [0.16, -2.99, 0.18], [0.12, 0.14, -2.45]]}, {"site": "O5", "mean": -2.8, "tensor": [[-2.97, 0.21, -0.41], [-0.18, -2.97, 0.13], [-0.19, 0.21, -2.46]]}, {"site": "O6", "mean": -2.73, "tensor": [[-2.93, -0.53, -0.04], [-0.71, -2.9, -0.2], [0.02, -0.24, -2.35]]}, {"site": "O7", "mean": -2.55, "tensor": [[-2.42, 0.26, 0.64], [0.32, -2.33, 0.17], [0.64, 0.42, -2.89]]}, {"site": "O8", "mean": -2.7, "tensor": [[-2.8, 0.97, 0.27], [1.14, -2.97, 0.49], [0.31, 0.4, -2.32]]}, {"site": "O9", "mean": -2.76, "tensor": [[-3.54, -1.31, -0.28], [-1.39, -2.58, 0.01], [-0.42, -0.06, -2.16]]}], "infrared_active_frequencies_cm-1": [35, 38, 54, 58, 66, 72, 76, 79, 83, 87, 95, 106, 106, 112, 113, 119, 132, 133, 153, 160, 166, 168, 172, 180, 184, 191, 197, 209, 217, 221, 230, 234, 238, 251, 251, 256, 263, 267, 274, 282, 283, 300, 310, 327, 327, 329, 336, 339, 363, 364, 370, 380, 383, 384, 387, 388, 402, 404, 414, 432, 445, 462, 469, 488, 492, 512, 532, 538, 540, 557, 571, 612, 620, 622, 624, 661, 662, 741, 767, 810, 838], "permittivity_that_each_adds": [6.08, 4.67, 0.0, 0.48, 2.79, 3.26, 5.22, 0.01, 0.03, 0.36, 2.34, 0.35, 0.14, 0.47, 3.02, 0.0, 0.25, 1.83, 0.34, 0.0, 0.0, 0.44, 0.0, 0.1, 0.67, 0.05, 0.01, 0.25, 0.08, 0.27, 0.31, 0.06, 0.85, 0.04, 2.13, 0.08, 1.61, 1.5, 0.44, 0.83, 0.04, 0.05, 0.35, 0.13, 0.0, 0.0, 0.16, 0.34, 0.31, 0.03, 0.04, 0.39, 0.0, 0.15, 0.01, 0.4, 0.02, 0.0, 0.06, 0.07, 0.0, 0.03, 0.0, 0.05, 0.0, 0.19, 0.01, 0.01, 0.01, 0.0, 0.01, 0.0, 0.23, 0.02, 0.23, 0.04, 0.0, 0.14, 0.0, 0.06, 0.0], "other_optical_frequencies_cm-1": [], "highest_polar_longitudinal_frequency_cm-1": 841}, "ground_state": {"method": "r²SCAN", "program": "dft", "energy_above_hull_meV_per_atom": 5, "magnetic_order": "none"}, "notes_on_the_results": {"notes": ["Of the 45.0 that the ions add to the mean permittivity, 6.08 comes from the vibration at 35 cm⁻¹ (kinetic energy 79% Bi), 5.22 from that at 76 cm⁻¹ (78% Bi and 14% O) and 4.67 from that at 38 cm⁻¹ (83% Bi). The polar vibrations' mean frequency, weighted by what each adds and taken over inverse squares, is 62 cm⁻¹.", "The lowest optical vibration's kinetic energy is 79% Bi, and the highest one's 80% O and 18% Ti.", "The remaining notes are on the crystal's structure and ground state.", "Without spin–orbit coupling, a wide gap in r²SCAN of an oxide of Bi is typically within about 10% of the measured edge of absorption."]}, "run_times": {"this_property": ["r²SCAN DFPT Γ-point phonons, permittivity and Born charges with their ground state (28 atoms, 30 k-points, further k-points of its own for the field's response): 89 s on 16 vCPUs (AMD EPYC).", "r²SCAN DFPT Γ-point phonons with their ground state (28 atoms, 112 k-points): 3.3 min on 16 vCPUs (AMD EPYC).", "Together these used 77 vCPU-minutes."]}}